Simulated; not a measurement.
{"formula": "C5H4N2O5Sr", "space_group": "P2_1/c", "property": "orbital make-up of the electronic states", "method": {"name": "r²SCAN+rVV10, with Löwdin's projections of the states", "program": "our DFT code", "known_error": "In our tests on 61 crystals, our DFT code and VASP agreed within 0.05 eV on a centre and 1 point on a share nine times in ten, but another choice of orbitals often changes a share by 10 to 60% of itself, and typically moves a centre by 0.1 eV, or by 0.3 for an early metal's d and 0.7 for a metal's p."}, "notes": ["Our DFT code projects the states on free atoms' orbitals, made orthogonal by Löwdin's method, and our own script averages over energy, so counts and shares are approximate.", "A shell's centre is the mean energy of the middle 80% of its filled states, over all its element's atoms, and its marks are the means around their 10% and 90% points. Its count includes its share of the bonds, so a formally empty shell has one too.", "Energies are from the valence-band top, and states are counted down to −12 eV. A shell may have gaps between its marks, so its centre is a mean and needn't be a level. Weight in a distant band can pull a mark far out, and the centre too.", "The shares of the highest filled and the lowest empty state are means over any states that are degenerate with them. Those within 0.3 eV can differ, since a flatter band nearby can outweigh that state.", "The rest of the states lies in shells that aren't named, such as most elements' outer s, or in no orbital, as between the atoms. Most metals' empty p shells aren't projected on, so their neighbours' counts and shares take in part of that weight.", "The empty d shell of Sr is projected on for the shares, and not for the counts.", "The d shell of Sr is wide enough to take in part of the neighbours' states, so its weight in the filled states can be too high.", "The remaining notes are on the crystal's structure and ground state.", "The gap in r²SCAN+rVV10 is typically 20 to 30% too narrow, by our tests."], "caution": "Some of these results are doubtful; see the notes after them.", "values": {"filled_shells": {"C 2p": {"electrons_per_atom": 2.4, "centre_eV": -5.05, "lower_mark_eV": -10.2, "upper_mark_eV": -0.5}, "O 2p": {"electrons_per_atom": 4.8, "centre_eV": -2.91, "lower_mark_eV": -6.8, "upper_mark_eV": -0.5}, "N 2p": {"electrons_per_atom": 3.3, "centre_eV": -4.6, "lower_mark_eV": -9.6, "upper_mark_eV": -0.6}, "H 1s": {"electrons_per_atom": 0.5, "centre_eV": -6.79, "lower_mark_eV": -9.9, "upper_mark_eV": -4.1}}, "shares_within_0.3_eV_of_the_valence_band_top_percent": {"O 2p": 52, "C 2p": 31, "N 2p": 16, "the rest": 1}, "shares_within_0.3_eV_of_the_conduction_band_bottom_percent": {"N 2p": 42, "C 2p": 34, "O 2p": 18, "Sr 4d": 2, "the rest": 4}, "shares_of_the_highest_filled_state_percent": {"C 2p": 56, "N 2p": 24, "O 2p": 19, "the rest": 1}, "shares_of_the_lowest_empty_state_percent": {"N 2p": 41, "C 2p": 34, "O 2p": 18, "Sr 4d": 2, "the rest": 5}}, "structure": {"cell": {"a": 9.19, "b": 11.991, "c": 6.075, "beta": 98.57}, "sites": [["Sr", "4e", 0.0082, 0.1212, 0.2341], ["C", "4e", 0.1854, 0.1299, 0.7652], ["C", "4e", 0.2843, 0.5116, 0.6947], ["C", "4e", 0.3474, 0.1272, 0.778], ["C", "4e", 0.4202, 0.5779, 0.7011], ["C", "4e", 0.436, 0.0388, 0.7393], ["O", "4e", 0.1145, 0.0571, 0.6433], ["O", "4e", 0.1295, 0.2008, 0.8811], ["O", "4e", 0.1486, 0.708, 0.9702], ["O", "4e", 0.1609, 0.5563, 0.6168], ["O", "4e", 0.2946, 0.086, 0.2663], ["N", "4e", 0.42, 0.6852, 0.6348], ["N", "4e", 0.4387, 0.2123, 0.8541], ["H", "4e", 0.1515, 0.6567, 0.8458], ["H", "4e", 0.2487, 0.7374, 0.0161], ["H", "4e", 0.401, 0.5436, 0.1838], ["H", "4e", 0.4065, 0.2063, 0.3678]], "relaxed_in": "r²SCAN+rVV10", "starting_structure": "a measured one from the Crystallography Open Database"}, "ground_state": {"method": "r²SCAN+rVV10", "program": "our DFT code", "energy_above_hull_meV_per_atom": 150, "magnetic_order": "none"}, "notes_on_the_results": {"notes": ["What a shell has below the lowest energy that is counted, as in the 2s bands of N, O and F, is left out, so its count can be short. That limit may run through a band here, so the marks and centres of C 2p may depend on it."]}, "run_times": {"this_property": ["Our DFT code, r²SCAN+rVV10 single point with density of states, 2 runs (68 atoms, 36 k-points, 270-point k-mesh for the density of states): 2.1 to 2.6 min each on 16 vCPUs (AMD EPYC).", "Of these, the runs added for the analysis of the shells (methods run: r²SCAN+rVV10) used 42 vCPU-minutes.", "Of these, the runs added for the analysis of the band edges (methods run: r²SCAN+rVV10) used 34 vCPU-minutes.", "A calculation may also rest on runs that weren't added for it."]}}